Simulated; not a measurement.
{"formula": "Nb4MoGe3", "space_group": "I4/mcm", "property": "relaxed structure and formation energy", "method": {"name": "r²SCAN", "program": "dft", "known_error": "On alloys and other crystals with few anions or none in our tests, it missed measured formation enthalpies by 0.05 eV per atom and volumes by 1.5% on average. Its competing phases and elements may have used any of our builds. Put on one zero, their energies agreed within 0.13 meV per atom in nine of ten, but about one magnetic run in fifty ended in another state."}, "notes": ["A learned potential took the relaxation's first steps, and DFT finished it. No distortion of lower symmetry was looked for, except any that an order of spins or orbitals brings, so the crystal may be unstable against one.", "The hull is built from a list of measured and predicted phases of these elements, in the same method. Most of those were relaxed by a learned potential and then loosely by DFT, which in a few left the potential's cell as it was.", "In our tests the cohesive energies of 22 transition metals missed by 0.4 eV per atom on average, and a compound carries its elements' errors in proportion.", "The states at the Fermi level are averaged over about 0.1 eV.", "A label such as Ge1 counts that element's sites, in the structure's order.", "The formation energy is relative to bcc Nb, bcc Mo and diamond Ge.", "Our list of phases has no other structure of this formula, so none was compared."], "values": {"formation_energy_eV_per_atom": -0.487, "energy_above_hull_meV_per_atom": 0, "cohesive_energy_eV_per_atom": 5.86, "band_gap_eV": 0.0, "states_at_fermi_level_per_eV_per_atom": 0.6, "unenhanced_sommerfeld_coefficient_mJ_per_K2_per_mol_of_atoms": 1.41, "density_g_per_cm3": 8.73, "volume_Å3_per_atom": 16.3, "magnetic_order": "none", "dimensions_of_bonding": 3, "is_polar": false, "nearest_neighbours_Å": {"Ge–Ge": 2.55, "Mo–Mo": 2.55, "Mo–Ge": 2.66, "Nb–Ge": 2.69}, "neighbours": {"Nb": "6 Ge (2 at 2.69, 2 at 2.71 and 2 at 2.92 Å), 7 Nb at 2.84 to 3.39 Å and 2 Mo at 3.17 Å", "Mo": "2 Mo at 2.55 Å, 4 Ge at 2.66 Å and 8 Nb at 3.17 Å", "Ge1": "2 Ge at 2.55 Å and 8 Nb at 2.71 Å", "Ge2": "2 Mo at 2.66 Å and 8 Nb (4 at 2.69 and 4 at 2.92 Å)"}, "lowest_mixture_of_other_formulas": [{"formula": "Nb5Ge3", "space_group": "I4/mcm", "share_of_atoms": 0.8, "formation_energy_eV_per_atom": -0.555, "structure_is_from": "Alexandria"}, {"formula": "Mo3Ge", "space_group": "Pm-3n", "share_of_atoms": 0.14, "formation_energy_eV_per_atom": -0.155, "structure_is_from": "the Materials Project"}, {"formula": "MoGe2", "space_group": "Pnma", "share_of_atoms": 0.06, "formation_energy_eV_per_atom": -0.144, "structure_is_from": "the Materials Project"}], "energy_above_that_mixture_meV_per_atom": -12}, "structure": {"cell": {"a": 10.117, "c": 5.094}, "sites": [["Nb", "16k", 0.0774, 0.2239, 0], ["Mo", "4b", 0, 0.5, 0.25], ["Ge", "4a", 0, 0, 0.25], ["Ge", "8h", 0.1633, 0.6633, 0]], "relaxed_in": "r²SCAN", "before_relaxation": {"source": "a calculated one from the Alexandria database", "space_group": "I4/mcm", "cell": {"a": 10.162, "c": 5.142}, "sites": [["Nb", "16k", 0.0768, 0.2247, 0], ["Mo", "4b", 0, 0.5, 0.25], ["Ge", "4a", 0, 0, 0.25], ["Ge", "8h", 0.164, 0.664, 0]]}}, "notes_on_the_results": {"notes": ["The relaxed crystal is itself among the listed phases, one from Alexandria.", "No lower state came from starting with parallel or opposed spins."]}, "run_times": {"relaxation_and_ground_state": ["The learned potential PET-MAD, first guess at the structure, which DFT may not use (16 atoms): 10 s on 4 vCPUs (AMD EPYC).", "r²SCAN single point, 8 runs (16 atoms): from 6 s (160 k-points, light settings) to 40 s (160 k-points, spin-polarised, light settings) on 4 vCPUs, summing to 2.2 min.", "r²SCAN single point, 4 runs (32 atoms, spin-polarised, light settings): from 22 s (80 k-points) to 63 s (96 k-points) on 16 vCPUs (AMD EPYC), summing to 2.4 min.", "r²SCAN relaxation (16 atoms, 160 k-points, 5 steps): 12 s on 16 vCPUs (AMD EPYC).", "r²SCAN single point with band energies (16 atoms, 160 k-points, bands at 129 k-points): 15 s on 16 vCPUs (AMD EPYC).", "Together these used 55 vCPU-minutes."]}}